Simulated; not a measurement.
{"formula": "Be2Ge2AsP3", "space_group": "C2", "property": "point defect", "of": {"defect": "O on As's site"}, "method": {"name": "HSE06 supercell at one k-point, with the atoms held where r²SCAN left them after a search in PBEsol, and corrected for its size", "program": "VASP 6.6.1, with our DFT code for the band gap and the permittivities, and pydefect 0.10.1 for the correction", "known_error": "Twenty donors' levels were 0.13 eV from measured ones on average, but the eight deeper than 0.1 eV were 0.3 off and the worst 1.2."}, "notes": ["Charges from +1 to −3 were calculated, in a supercell of 48 atoms whose images lie 9.8 Å apart. There, at one mean-value k-point, away from Γ, VASP relaxed 20 defect structures with PBEsol, and then, with r²SCAN, the best at each charge that the defect held. A relaxation stops, often at its first step in the second functional, once it is predicted to gain under 4 meV more in the first or 8 meV in the second, and that gain is counted. One that runs out of steps may have up to 50 meV left. The size correction (after Kumagai and Oba) uses a static permittivity of 11.0 to 11.3 by axis.", "Only the nearest neighbours are listed, so longer bonds may be left out."], "caution": "Some of these results are doubtful; see the notes after them.", "structure": {"cell": {"a": 11.739, "b": 5.235, "c": 5.241, "beta": 116.47}, "sites": [["Be", "4c", 0.1283, 0, 0.87], ["Ge", "4c", 0.1265, 0.513, 0.3815], ["As", "2a", 0, 0.2265, 0], ["P", "2b", 0, 0.7838, 0.5], ["P", "4c", 0.2499, 0.2571, 0.7739]], "relaxed_in": "r²SCAN", "starting_structure": "a calculated one from the Open Quantum Materials Database"}, "values": {"host_band_gap_eV": 1.48, "stable_charges": [1, 0, -1], "transition_levels": [{"charges": "+1/0", "above_valence_band_eV": 0.39, "below_conduction_band_eV": 1.09}, {"charges": "0/-1", "above_valence_band_eV": 0.9, "below_conduction_band_eV": 0.58}]}, "ground_state": {"method": "r²SCAN", "program": "our DFT code", "energy_above_hull_meV_per_atom": 4, "magnetic_order": "none"}, "notes_on_the_results": {"notes": ["VASP then ran HSE06 on five of the defect's structures and on the perfect cell, with the atoms held. Those are the states that were stable in r²SCAN or might become so, and the hybrid hasn't tested any other charge. The valence-band top is the perfect cell's highest level, moved by r²SCAN's step from its k-point to the true top, and the gap of 1.5 eV is HSE06's by our DFT code.", "As the Fermi level rises through the gap, the defect's charge goes from +1 to 0, then −1. (+1/0) lies 0.39 eV above the valence-band top and 1.09 eV below the conduction-band bottom. (0/−1) lies 0.90 eV above the valence-band top and 0.58 eV below the conduction-band bottom.", "Counting from the valence-band top, the study from r²SCAN's energies, in the same gap, has (+1/0) at 0.35 eV; (0/−1) at 0.88 eV; (−1/−2) at 1.45 eV. Not all of that study's levels are settled.", "At a charge of +1, it has 2 Be at 1.69 Å and 1 Ge at 2.00 Å, where As had 2 Be at 2.25 Å and 2 Ge at 2.41 Å (of which 1 Ge is now 2.93 Å away), and lies 0.3 Å off the site. At a charge of 0, with one unpaired electron and 52% of the atoms' spin on one Ge, it has 2 Be at 1.67 Å and 1 Ge at 1.97 Å, where As had 2 Be at 2.25 Å and 2 Ge at 2.41 Å (of which 1 Ge is now 2.90 Å away), and lies 0.5 Å off the site. At a charge of −1, it has 2 Be at 1.65 Å and 1 Ge at 1.95 Å, where As had 2 Be at 2.25 Å and 2 Ge at 2.41 Å (of which 1 Ge is now 2.88 Å away), and lies 0.7 Å off the site.", "The remaining notes are on the crystal's structure and ground state.", "At its size, the gap in r²SCAN is typically 20 to 40% too narrow, by our tests, and can be under half the real one."]}, "run_times": {"this_property": ["Our DFT code, r²SCAN single point, 2 runs (8 atoms): 6 s (72 k-points) and 11 s (245 k-points) on 4 vCPUs (AMD EPYC).", "Our DFT code, HSE06 single point with band energies (8 atoms, 5×5×5 k-mesh, bands at 3 k-points): 60 s on 16 vCPUs (AMD EPYC).", "Our DFT code, r²SCAN single point with band energies (8 atoms, 128 k-points, bands at 4 k-points): 6 s on 4 vCPUs (AMD EPYC 9R45).", "Our DFT code, r²SCAN DFPT Γ-point phonons, permittivity and Born charges with their ground state (8 atoms, 147 k-points, 9×9×9 k-mesh for the density and further k-points of its own for the field's response): 51 s on 16 vCPUs (AMD EPYC).", "pydefect, finite-size charge corrections, 24 runs: 2 to 4 s each on 4 vCPUs, summing to 60 s.", "Its runs, timed or not, include those on the perfect crystal, and the semilocal search for the defect's structures."]}}